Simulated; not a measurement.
{"formula": "CaPd12B4", "space_group": "Im-3", "property": "optical response and colour of a metal", "method": {"name": "r²SCAN", "program": "dft", "known_error": "In our tests on 21 metals, its reflectance near 633 nm missed the measured one by 4 percentage points in the median, but by 19 to 28 in copper, TiN and AuAl₂, and in an earlier test by 38 in VN."}, "notes": ["The spectrum is that of independent particles, without local fields or spin–orbit coupling. The free electrons' damping isn't calculated, but taken as 0.1 eV. The transitions between bands are smeared by 0.1 eV, and their lifetimes, which would smooth peaks and dips, are left out.", "A reflectance is a flat surface's at normal incidence, and the colour is that of its mirror reflection in daylight. They and ε are means over polarisations. The film is free-standing and has that mean ε, and the sunlight is AM1.5G. The sphere is far smaller than the wavelength, and a value for a range is a mean over photon energy. The dip is the lowest clear local minimum from 390 to 750 nm, and its place is only rough.", "The lowest plasmon is taken as the first energy at which ε₁ rises through zero with an ε₂ under 2, or under 5 if that zero is sharp."], "structure": {"cell": {"a": 7.837}, "sites": [["Ca", "2a", 0, 0, 0], ["Pd", "24g", 0, 0.1811, 0.3226], ["B", "8c", 0.25, 0.25, 0.25]], "relaxed_in": "r²SCAN", "starting_structure": "a calculated one from the Alexandria database"}, "values": {"unscreened_plasma_energy_of_free_electrons_eV": 2.91, "lowest_plasmon_eV": null, "interband_onset_eV": null, "reflectance_percent": {"450 nm": 40, "550 nm": 55, "633 nm": 60, "650 nm": 59}, "permittivity_at_633_nm": {"ε1": -4.6, "ε2": 23}, "dip_in_reflectance": {"wavelength_nm": 440, "reflectance_percent": 39}, "interband_ε2": {"0.5 eV": 76, "0.75 eV": 37, "1 eV": 25, "1.25 eV": 23, "1.5 eV": 24, "2 eV": 21, "3 eV": 11, "5 eV": 8.6}, "plasmonic_quality_−ε1/ε2_at_633_nm": 0.2, "colour_CIELAB": {"L*": 79, "a*": -1, "b*": 15, "C*": 15}, "sunlight_absorbed_by_an_opaque_piece_percent": 44, "daylight_through_a_10_nm_film_percent": 28, "absorption_of_a_small_sphere_in_water_um2_per_um3": {"400 to 700 nm": 19, "700 to 1350 nm": 5.5}, "mean_interband_ε2_from_800_to_2500_nm": 33}, "ground_state": {"method": "r²SCAN", "program": "dft", "energy_above_hull_meV_per_atom": 68, "magnetic_order": "none"}, "notes_on_the_results": {"notes": ["The mean ε₁ first rises through zero at 1.12 eV, but with an ε₂ of 23 that is too damped to count as a plasmon. The mean ε has no plasmon up to 24 eV.", "The mean ε₂ of the transitions between bands is already over 1 at 0.3 eV, the lowest energy that is looked at, so no onset is given.", "Between 0.5 and 5 eV, a small sphere of it in water absorbs with its most prominent peak at 2.64 eV, where its cross-section for each volume is 27 μm² per μm³ and ε is −0.61 + 9.6i. By 5 eV that cross-section has risen further, to 55. The sphere's plasmon needs ε₁ near −3.5 and a small ε₂."]}, "run_times": {"this_property": ["r²SCAN single point with independent-particle optics (17 atoms, 256 k-points, 260 bands, k·p interpolation between the k-points): 3.0 min on 4 vCPUs (Intel Xeon)."]}}